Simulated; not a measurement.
{"formula": "Ba3Sr2", "space_group": "R-3m", "property": "magnetic ground state among collinear orders", "method": {"name": "r²SCAN", "program": "dft", "known_error": "On metals with no moment on V to Ni or in an f shell in our tests, it told rightly whether a magnet has a net moment or is an antiferromagnet in 4 of 7, gave moments to 7 of 18 that have no magnetic order, and made weak magnets' moments several times too large. Its competing phases and elements may have used any of our builds. Put on one zero, their energies agreed within 0.13 meV per atom in nine of ten, but about one magnetic run in fifty ended in another state."}, "notes": ["The moments are spins alone, and a site's is that within a sphere whose radius is about 0.4 of its atom's shortest bond.", "A label such as Ba1 counts that element's sites, in the structure's order."], "caution": "Some of these results are doubtful; see the notes after them.", "values": {"magnetic_order": "antiferromagnetic", "kind_of_order_is_decided_in_this_method": true, "net_moment_μB_per_formula_unit": 0.0}, "structure": {"cell": {"a": 4.507, "c": 54.888}, "sites": [["Ba", "3a", 0, 0, 0], ["Ba", "6c", 0, 0, 0.202], ["Sr", "6c", 0, 0, 0.3992]], "relaxed_in": "r²SCAN", "starting_structure": "a calculated one from the Alexandria database"}, "ground_state": {"method": "r²SCAN", "program": "dft", "energy_above_hull_meV_per_atom": 13}, "notes_on_the_results": {"notes": ["By their coarse meshes of k-points, the list's energies can be several meV off.", "Spins are parallel out to 18.03 Å, and opposed in all of the Ba1–Ba1 pairs at 18.48 Å and in all at 19.02 Å. The spins form alternating (001) layers, 18.3 Å apart. DFT often gives a metal weak moments that the real one lacks, so this one's may not be real.", "This is the lowest state found from five collinear starts. The list's distances and energies, per magnetic atom, are from rougher runs with fewer k-points, on the structure relaxed from parallel spins. With the two compared states relaxed and with the full k-points, this state lies 9.8 meV per magnetic atom below parallel spins. The atoms that count as magnetic here are 1/3 of the Ba."]}}